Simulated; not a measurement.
{"formula": "Na5P3O10", "space_group": "C2/c", "property": "spin–orbit splittings at the band edges", "method": {"name": "r²SCAN with spin–orbit coupling", "program": "dft", "known_error": "In our tests on 11 semiconductors with no atom heavier than tellurium, r²SCAN's split-off energies were typically 5% under the measured ones (in Carrier and Wei, arXiv:cond-mat/0403409), while its gaps are usually too narrow, and its spin splittings have had only one test against measurement (Sakano et al., arXiv:1205.3005)."}, "notes": ["The bands, and so the gap, were made self-consistent with spin–orbit coupling, with no atom moved.", "The crystal has an inversion, which with time reversal keeps every level twofold, so no band's spins are split.", "Coordinates of k are in the reciprocal axes of the conventional cell.", "The remaining notes are on the crystal's structure and ground state.", "The gap in r²SCAN is typically 20 to 30% too narrow, by our tests."], "values": {"r²SCAN_gap_without_the_coupling_eV": 5.46, "r²SCAN_gap_with_the_coupling_eV": 5.46, "valence_top_at": "near k = (0, 0.44, 0)", "conduction_bottom_at": "Γ", "valence_spin_splitting_meV": 0, "valence_spin_splitting_coefficient_α_eV_Å": 0, "conduction_spin_splitting_meV": 0, "conduction_spin_splitting_coefficient_α_eV_Å": 0}, "structure": {"cell": {"a": 15.918, "b": 5.201, "c": 11.186, "beta": 92.75}, "sites": [["Na", "4c", 0.25, 0.25, 0], ["Na", "8f", 0.038, 0.2395, 0.9603], ["Na", "8f", 0.1586, 0.2334, 0.7084], ["P", "4e", 0, 0.1977, 0.25], ["P", "8f", 0.1468, 0.3034, 0.4015], ["O", "8f", 0.0393, 0.0483, 0.1525], ["O", "8f", 0.0664, 0.399, 0.3071], ["O", "8f", 0.1186, 0.4094, 0.5197], ["O", "8f", 0.1501, 0.0135, 0.3931], ["O", "8f", 0.22, 0.447, 0.3525]], "relaxed_in": "r²SCAN", "starting_structure": "a measured one from the Crystallography Open Database"}, "ground_state": {"method": "r²SCAN", "program": "dft", "energy_above_hull_meV_per_atom": 0, "magnetic_order": "none"}, "notes_on_the_results": {"notes": ["Without the coupling, neither edge is a threefold level that lies clear of the other bands, so no split-off energy is given.", "The remaining notes are on the crystal's structure and ground state.", "Another structure of this formula, a measured one (COD 2310801) in space group C2/c too but with its atoms arranged differently, lies 7 meV per atom above the crystal."]}, "run_times": {"this_property": ["r²SCAN+SOC single point with band energies (36 atoms, 24 k-points, with a search for the band edges over many further k-points): 39 s on 16 vCPUs (AMD EPYC)."]}}